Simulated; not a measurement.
{"material": "amorphous Si₅₈Al₂₄Sr₁₁B₇ oxide", "nominal_atomic_percent": {"Al": 8.78, "B": 2.56, "O": 63.44, "Si": 21.21, "Sr": 4.02}, "how_its_cells_were_made": "The learned potential PET-MAD-S 1.6 cooled 6 melts of about 99 atoms (starting temperature 4100 to 4400 K) at 110 to 120 K/ps, with its pressure corrected to DFT's, to 45% of their starting temperature, and then to 300 K in a few ps. VASP, in r²SCAN+rVV10 without spin, then relaxed each glass's atoms and volume at 0 K. Springs kept the hot anions from pairing. So fast a quench leaves more disorder than a real glass has, and the composition may really crystallise or unmix.", "cell": "Number 6 of 6. One cell's values scatter about the glass's.", "atoms_in_the_cell": {"Al": 9, "B": 3, "O": 64, "Si": 21, "Sr": 4}, "structure": {"method": "A learned potential's quench, last relaxed in r²SCAN+rVV10 by our DFT code.", "cubic_cell_side_angstrom": 11.131, "positions_angstrom": {"Al": [[0.92, 7.62, 7.99], [3.94, 2.26, 5.88], [0.91, 6.1, 11.05], [5.01, 2.98, 0.45], [7.27, 1.51, 5.13], [11.08, 2.95, 4.13], [4.09, 6.25, 6.35], [0.19, 1.75, 10.31], [11.03, 10.65, 4.02]], "B": [[1.69, 8.79, 3.05], [6.21, 9.75, 2.62], [5.78, 10.03, 9.75]], "O": [[3.97, 3.7, 4.71], [10.77, 8.07, 6.93], [11.03, 2.02, 7.2], [5.2, 10.1, 3.49], [6.75, 10.58, 1.69], [1.59, 3.52, 3.96], [0.69, 8.68, 9.31], [7.4, 6.28, 1.66], [7.86, 6.88, 8.67], [3.53, 7.4, 9.63], [10.08, 2.68, 2.79], [5.87, 0.17, 9.54], [3.62, 5.46, 7.82], [3.67, 9.68, 8.43], [4.95, 9.35, 10.64], [8.65, 1.76, 6.13], [2.9, 8.15, 2.93], [6.66, 9.14, 9.03], [6.12, 6.53, 10.19], [4.78, 6.72, 1.74], [10.03, 9.81, 5.14], [7.47, 1.24, 3.46], [6.18, 4.57, 8.32], [2.35, 7.97, 7.01], [9.24, 3.85, 7.75], [2.42, 9.88, 10.72], [7.36, 2.35, 8.8], [8.16, 4.58, 10.01], [6.34, 11.13, 5.66], [7.77, 8.36, 0.06], [1.54, 10.08, 3.51], [8.51, 1.29, 1.05], [3.25, 2.84, 0.87], [0.16, 1.49, 0.89], [6.32, 2.99, 5.22], [5.75, 4.5, 0.63], [4.88, 7.85, 6.74], [4.16, 1.09, 4.57], [10.28, 3.77, 5.39], [9.22, 8.25, 2.16], [2.43, 1.61, 6.61], [4.96, 2.69, 9.85], [3.88, 10.04, 5.87], [1.72, 2.5, 9.9], [4.91, 2.34, 7.36], [5.54, 5.56, 5.63], [5.92, 4.73, 3.18], [5.82, 1.81, 1.4], [9.73, 2.32, 9.83], [3.21, 4.77, 10.27], [0.55, 8.1, 2.68], [0.68, 10.65, 6.81], [0.49, 1.18, 4.74], [10.63, 6.92, 0.43], [11.04, 9.52, 0.55], [2.89, 5.38, 2.77], [0.32, 0.11, 9.72], [6.7, 8.49, 2.68], [9.17, 10.03, 7.62], [10.13, 0.02, 2.68], [2.7, 5.83, 5.32], [0.95, 4.41, 0.35], [1.32, 6.18, 9.15], [2.24, 6.91, 0.73]], "Si": [[5.93, 5.56, 1.78], [7.78, 7.83, 1.63], [4.93, 10.83, 4.9], [3.18, 6.8, 2.02], [10.44, 9.64, 6.71], [9.98, 1.38, 1.86], [0.78, 9.84, 10.36], [2.99, 5.92, 9.17], [7.12, 1.04, 1.93], [7.09, 7.8, 9.84], [0.92, 1.07, 6.38], [2.66, 4.7, 4.2], [8.68, 3.3, 9.15], [5.83, 2.97, 8.54], [7.05, 5.51, 9.28], [2.25, 3.63, 10.96], [3.66, 8.88, 6.98], [10.66, 8.18, 1.42], [3.54, 8.96, 9.94], [5.61, 4.3, 4.68], [9.74, 2.85, 6.57]], "Sr": [[3.43, 0.99, 8.95], [8.43, 0.11, 9.54], [7.41, 8.75, 6.53], [2.52, 1.24, 2.65]]}}, "density": {"method": "The volume that VASP's r²SCAN+rVV10 gave after the learned potential's quench.", "known_error": "It was 4% from the measured density (root mean square) in 45 oxide glasses and dense films.", "g_per_cm3": 2.7}, "thermal_conductivity": {"method": "Calculated by the harmonic theory of Allen and Feldman, in r²SCAN+rVV10 without spin, by our plane-wave PAW DFT code. That relaxed the cell's atoms again at its volume, to 0.003 eV/Å, and found its force constants by perturbation theory, at 500 eV and Γ. They were interpolated to 4×4×4 wavevectors, with the long-ranged forces of the Born charges. A mode's diffusivity sums its couplings to the others by the heat flux, and we gave that sum's delta function a Gaussian's standard deviation of 1.5 meV, which is four spacings of the lower half of the modes. The modes have Bose–Einstein statistics, and the structure is frozen at every temperature. Anharmonicity, the long free paths of sound waves, any electrons' heat and a film's interfaces are left out.", "known_error": "It usually reads low, and it failed its check on films. For about 55 bulk oxide glasses at room temperature, it gave a median 0.8 of the measured value, and 0.65 to 1.1 for eight in ten. About a quarter of those were measured as diffusivities, which we multiplied by our own heat capacities. For 19 oxide and nitride films the median was 0.8 too, but that range was 0.5 to 1.6, and it predicted the changes between one laboratory's films no better than assuming none. In–Zn and In–Ga–Zn oxides read 0.45 to 0.75, and no oxide of Hf or Zr could be checked. Other temperatures are nearly unchecked, and the cold values can be much lower still, as Si₃N₄'s was at 100 K.", "at_300_k_w_per_m_k": 0.79, "along_x_y_and_z_at_300_k_w_per_m_k": [0.837, 0.815, 0.717], "by_temperature_w_per_m_k": {"100 K": 0.4, "150 K": 0.552, "200 K": 0.658, "250 K": 0.733, "300 K": 0.79, "400 K": 0.866, "500 K": 0.913, "600 K": 0.944}}, "dielectric_response": {"method": "Perturbation theory in r²SCAN+rVV10 by our DFT code, on a shifted 2×2×2 mesh, with the ions' part from the harmonic modes at Γ. One soft mode can dominate that part in a cell.", "known_error": "These weren't themselves checked against measurements. In 356 oxide cells both constants were a median 2% above those of a method in VASP, whose static constant erred by about 25% against measured oxides. That one was 1.6 to 1.8 times too high for five of nine films with much La or Zr, and only 0.4 to 0.6 of the four highest measured constants, those of Nb₂O₅, SrTa₂O₆, LaLuO₃ and a bismuth borate.", "electronic_dielectric_constant": 2.39, "static_dielectric_constant": 6.34, "mean_born_charges_e": {"Al": 2.68, "B": 2.09, "O": -1.65, "Si": 3.1, "Sr": 2.45}}, "run_times": ["r²SCAN+rVV10 relaxation, perturbation theory with a field and Allen–Feldman sums in our DFT code (101 atoms): 390 s on 16 vCPUs (AMD EPYC)."]}